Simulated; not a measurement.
{"formula": "CrVO4", "space_group": "C2/m", "property": "magnetocrystalline anisotropy and orbital moments", "method": {"name": "r²SCAN with spin–orbit coupling, by second variation with a local stand-in for r²SCAN's exchange–correlation kernel in the spins' response", "program": "dft", "known_error": "Our tests hardly cover such a crystal, and so don't give its error."}, "notes": ["These values belong to the calculated collinear order, which may well not be the real one, and another order would have others.", "Orbital moments are means over a site's atoms, within atomic spheres, in second variation, and positive where parallel to the atom's spin.", "The finest k-mesh has 1,080 points, with 84 empty bands and a smearing of 0.05 eV.", "The anisotropy is for 0 K, and includes the dipolar energy. We haven't tested the orbital moments against measurements.", "An element's sites are numbered as they come in the structure.", "The remaining notes are on the crystal's structure and ground state.", "A crystal with this formula and space group has been made, but this one began from another, predicted structure, and needn't have the same arrangement of atoms.", "In our tests on oxides, the gap in r²SCAN with a U missed measured ones by 0.5 eV on average, and was about as often too wide as too narrow.", "r²SCAN+U can choose the wrong magnetic order, or give one to a crystal that really has none."], "caution": "Some of these results are doubtful; see the notes after them.", "values": {"anisotropy_constant_MJ_per_m3": 0.06, "anisotropy_energy_meV_per_magnetic_atom": 0.025, "easy_axis": "b", "hard_axis": "[0.04 0 1]", "direction_is_clear_of_the_known_error": false, "spin_magnetisation_T": 0.51, "orbital_moments_μB": {"spins along b": {"Cr": -0.028, "V": -0.005}, "spins along [1 0 0.44]": {"Cr": -0.027, "V": -0.005}}}, "structure": {"cell": {"a": 11.87, "b": 3.737, "c": 6.426, "beta": 107.59}, "sites": [["Cr", "4i", 0.2058, 0, 0.313], ["V", "4i", 0.1014, 0, 0.7297], ["O", "4i", 0.0488, 0, 0.3473], ["O", "4i", 0.1442, 0, 0.9982], ["O", "4i", 0.2568, 0, 0.643], ["O", "4i", 0.3705, 0, 0.3085]], "relaxed_in": "r²SCAN+U (U = 1 eV on Cr and 1 eV on V)", "starting_structure": "a calculated one from the Open Quantum Materials Database"}, "ground_state": {"method": "r²SCAN+U", "program": "dft", "energy_above_hull_meV_per_atom": 31, "magnetic_order": "ferromagnetic"}, "notes_on_the_results": {"notes": ["These values may be far off, even in sign, since it is an insulator whose V has 0 of one spin's d orbitals, and none of the other's, over 80% full.", "Spin–orbit coupling is added to the collinear state by second variation. In r²SCAN the spin moments within atomic spheres are Cr 2.28, V 0.20, O1 −0.05, O2 −0.05 μB. This calculation leaves out the U, so its moments and gap differ from the ground state's. Without spin–orbit coupling, and on a rough k-mesh, the gap is about 1.0 eV.", "The easiest direction comes out as b. Spins along [1 0 0.44] cost 0.0252 meV per magnetic atom more, and along [0.04 0 1], the hardest, 0.0455. The barrier between the first two is K = 0.060 MJ/m³. K is less than semilocal functionals usually miss by in an insulator, so which direction is easier isn't settled.", "In meV per magnetic atom, the energy along [1 0 0.44] less that along b is made of −0.0032 from spin–orbit coupling in second variation and +0.0284 from the dipolar fields of every atom's moment, an anion's too (without a sample's shape). Half the change in each element's spin–orbit energy is Cr −0.0017, V +0.0027, O −0.0038. That splits what two elements cause together equally between them, and would add up to the first part if second order were exact.", "The anisotropy field 2|K|/M would be 0.291 T and the hardness 0.53, but no field, magnetic hardness or energy product is given as a value, since K's sign isn't settled.", "The remaining notes are on the crystal's structure and ground state.", "The crystal lies 31 meV per atom above another structure of this formula, a measured one (COD 1537316) in space group Cmcm."]}, "run_times": {"this_property": ["r²SCAN single point with force-theorem magnetic anisotropy (12 atoms, 72 k-points, spin-polarised): 34 s on 4 vCPUs (AMD EPYC).", "r²SCAN single point with force-theorem magnetic anisotropy, 2 runs (12 atoms, 135 k-points, spin-polarised): 14 s and 49 s (1,080-point k-mesh for the non-self-consistent bands) on 16 vCPUs (AMD EPYC).", "pymatgen, Ewald sums of magnetic dipoles: 1 s on 4 vCPUs (AMD EPYC).", "Together these used 19 vCPU-minutes."]}}